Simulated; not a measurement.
{"series": "SiCl2*, on the clean faces of conductors", "what_changes": "the face", "about": "These values are gathered from the members' own records, and the series may have further members that aren't given here. A pair of members is compared in the methods that have both. The methods disagree on it if two put it in opposite orders, each by more than any stated margin, and it's otherwise too close to tell if one is within that margin. Signs are counted likewise. A percentage is null where the mean size is within the margin. Agreement between methods doesn't show that they're right.", "quantities": [{"quantity": "the energy of SiCl2(g) → SiCl2*, in eV", "methods_and_checks": ["Plane-wave PAW DFT. rev-vdW-DF2 made the structures and vibrations, from starts that learned potentials proposed, and r²SCAN+rVV10, optB88-vdW and RPBE are single points on those structures. optB88-vdW is close kin to rev-vdW-DF2, so their agreement shows little, and RPBE has no dispersion, so it binds large fragments too weakly. A star marks what is adsorbed. Each fragment is alone in its cell on a clean face, where a film that grows is crowded and rough. Energies are electronic, with no zero-point energy unless they say so. Against 9 binding energies of H, O and small molecules on Ru, Rh and Ir, derived from measurements, the mean absolute error was 0.33 eV (29% of the mean size) in rev-vdW-DF2, 0.49 (43%) in r²SCAN+rVV10, 0.33 (29%) in optB88-vdW and 0.29 (25%) in RPBE. In rev-vdW-DF2, all of them were too strong. RPBE's error is mostly that of NH₃ and two alkanes, which it binds too weakly or not at all. In rev-vdW-DF2, 7 differences between them of over 0.2 eV (0.61 on average) were 25% off, and 100% had the right sign. So rev-vdW-DF2 missed our pass mark (0.2 eV and 25%, with differences under 50% off and 85% right in sign). Trends between faces are barely tested. No measured case had a halogen, a precursor or a large ligand, or was on Mo or a compound."], "members": [{"member": "C49-TiSi₂(021)", "rev-vdW-DF2": -2.13, "r²SCAN+rVV10": -2.53, "optB88-vdW": -2.08, "RPBE": -1.49}, {"member": "C54-TiSi₂(111)", "rev-vdW-DF2": -1.96, "r²SCAN+rVV10": -2.21, "optB88-vdW": -1.91, "RPBE": -1.26}, {"member": "C54-TiSi₂(131)", "note": "In DFT 1 of its 2 starts didn't stay whole, and the lowest of those became 2 Cl* + Si*, so this minimum may be a high and short-lived one, whose energy is no guide to how strongly the face binds it.", "rev-vdW-DF2": -3.43, "r²SCAN+rVV10": -3.86, "optB88-vdW": -3.34, "RPBE": -2.53}, {"member": "CoSi(100)", "rev-vdW-DF2": -2.42, "r²SCAN+rVV10": -2.89, "optB88-vdW": -2.29, "RPBE": -1.55}, {"member": "CoSi₂(110)", "rev-vdW-DF2": -2.17, "r²SCAN+rVV10": -2.61, "optB88-vdW": -2.15, "RPBE": -1.51}, {"member": "CoSi₂(111)", "rev-vdW-DF2": -2.25, "r²SCAN+rVV10": -2.75, "optB88-vdW": -2.19, "RPBE": -1.6}, {"member": "CsCl-type RuSi(110)", "rev-vdW-DF2": -2.54, "r²SCAN+rVV10": -2.88, "optB88-vdW": -2.48, "RPBE": -1.82}, {"member": "Cu(111)", "rev-vdW-DF2": -1.87, "r²SCAN+rVV10": -2.37, "optB88-vdW": -1.85, "RPBE": -1.19}, {"member": "HfSi(210)", "rev-vdW-DF2": -2.66, "r²SCAN+rVV10": -2.86, "optB88-vdW": -2.62, "RPBE": -1.68}, {"member": "Ir(111)", "rev-vdW-DF2": -3.54, "r²SCAN+rVV10": -4.19, "optB88-vdW": -3.44, "RPBE": -2.64}, {"member": "IrSi(011)", "note": "In DFT 1 of its 4 starts didn't stay whole, and the lowest of those became SiCl* + Cl*, so this minimum may be a high and short-lived one, whose energy is no guide to how strongly the face binds it.", "rev-vdW-DF2": -3.03, "r²SCAN+rVV10": -3.56, "optB88-vdW": -2.96, "RPBE": -2.25}, {"member": "MnP-type RhSi(011)", "rev-vdW-DF2": -2.71, "r²SCAN+rVV10": -3.11, "optB88-vdW": -2.66, "RPBE": -1.89}, {"member": "Mo(110)", "rev-vdW-DF2": -3.06, "r²SCAN+rVV10": -3.47, "optB88-vdW": -2.98, "RPBE": -2.12}, {"member": "Mo(111)", "note": "In DFT 1 of its 2 starts didn't stay whole, and the lowest of those became 2 Cl* + Si*, so this minimum may be a high and short-lived one, whose energy is no guide to how strongly the face binds it.", "rev-vdW-DF2": -3.43, "r²SCAN+rVV10": -3.86, "optB88-vdW": -3.4, "RPBE": -2.62}, {"member": "Mo₃Si(110)", "rev-vdW-DF2": -2.38, "r²SCAN+rVV10": -2.67, "optB88-vdW": -2.33, "RPBE": -1.65}, {"member": "Mo₅Si₃(110)", "rev-vdW-DF2": -2.56, "r²SCAN+rVV10": -2.89, "optB88-vdW": -2.55, "RPBE": -1.82}, {"member": "NbSi₂(10-12)", "rev-vdW-DF2": -2.05, "r²SCAN+rVV10": -2.34, "optB88-vdW": -2.02, "RPBE": -1.42}, {"member": "Ni(111)", "rev-vdW-DF2": -2.85, "r²SCAN+rVV10": -3.3, "optB88-vdW": -2.81, "RPBE": -2.0}, {"member": "NiSi(010)", "rev-vdW-DF2": -2.65, "r²SCAN+rVV10": -3.19, "optB88-vdW": -2.61, "RPBE": -1.91}, {"member": "NiSi(111)", "rev-vdW-DF2": -2.4, "r²SCAN+rVV10": -2.8, "optB88-vdW": -2.39, "RPBE": -1.79}, {"member": "NiSi₂(111)", "rev-vdW-DF2": -1.76, "r²SCAN+rVV10": -2.03, "optB88-vdW": -1.78, "RPBE": -1.18}, {"member": "PtSi(011)", "rev-vdW-DF2": -2.11, "r²SCAN+rVV10": -2.44, "optB88-vdW": -2.11, "RPBE": -1.39}, {"member": "Rh(100)", "note": "In DFT 2 of its 5 starts didn't stay whole, and the lowest of those became SiCl* + Cl*, so this minimum may be a high and short-lived one, whose energy is no guide to how strongly the face binds it.", "rev-vdW-DF2": -3.6, "r²SCAN+rVV10": -4.21, "optB88-vdW": -3.52, "RPBE": -2.64}, {"member": "Rh(111)", "rev-vdW-DF2": -3.41, "r²SCAN+rVV10": -4.01, "optB88-vdW": -3.34, "RPBE": -2.53}, {"member": "Rh(211)", "note": "In DFT 4 of its 5 starts didn't stay whole, and the lowest of those became SiCl* + Cl*, so this minimum may be a high and short-lived one, whose energy is no guide to how strongly the face binds it.", "rev-vdW-DF2": -3.87, "r²SCAN+rVV10": -4.5, "optB88-vdW": -3.71, "RPBE": -2.81}, {"member": "Ru(0001)", "rev-vdW-DF2": -3.36, "r²SCAN+rVV10": -3.9, "optB88-vdW": -3.27, "RPBE": -2.49}, {"member": "ScSi(010)", "rev-vdW-DF2": -3.24, "r²SCAN+rVV10": -3.43, "optB88-vdW": -3.29, "RPBE": -2.38}, {"member": "TaSi₂(10-12)", "rev-vdW-DF2": -2.0, "r²SCAN+rVV10": -2.32, "optB88-vdW": -1.97, "RPBE": -1.36}, {"member": "TiSi(210)", "rev-vdW-DF2": -2.48, "r²SCAN+rVV10": -2.62, "optB88-vdW": -2.42, "RPBE": -1.47}, {"member": "Ti₅Si₃(0001)", "note": "It has no spin in r²SCAN+rVV10, which would make the slab a stronger magnet. Its energy includes rev-vdW-DF2's change with spin less the clean slab's, of -0.01 eV. It had the program's warning on its electronic state: unconfirmed state. In DFT 1 of its 2 starts didn't stay whole, and the lowest of those became 2 Cl* + Si*, so this minimum may be a high and short-lived one, whose energy is no guide to how strongly the face binds it.", "rev-vdW-DF2": -3.59, "r²SCAN+rVV10": -3.9, "optB88-vdW": -3.53, "RPBE": -2.58}, {"member": "W(110)", "note": "In DFT 1 of its 3 starts didn't stay whole, and the lowest of those became SiCl* + Cl*, so this minimum may be a high and short-lived one, whose energy is no guide to how strongly the face binds it.", "rev-vdW-DF2": -3.08, "r²SCAN+rVV10": -3.59, "optB88-vdW": -2.96, "RPBE": -2.14}, {"member": "ZrSi₂(021)", "rev-vdW-DF2": -2.33, "r²SCAN+rVV10": -2.73, "optB88-vdW": -2.27, "RPBE": -1.68}, {"member": "hexagonal MoSi₂(10-11)", "note": "In DFT 2 of its 5 starts didn't stay whole, and the lowest of those became SiCl* + Cl*, so this minimum may be a high and short-lived one, whose energy is no guide to how strongly the face binds it.", "rev-vdW-DF2": -2.4, "r²SCAN+rVV10": -2.75, "optB88-vdW": -2.37, "RPBE": -1.62}, {"member": "tetragonal MoSi₂(110)", "rev-vdW-DF2": -2.53, "r²SCAN+rVV10": -2.92, "optB88-vdW": -2.46, "RPBE": -1.74}, {"member": "tetragonal MoSi₂(112)", "rev-vdW-DF2": -2.14, "r²SCAN+rVV10": -2.51, "optB88-vdW": -2.11, "RPBE": -1.42}, {"member": "tetragonal WSi₂(112)", "rev-vdW-DF2": -2.21, "r²SCAN+rVV10": -2.61, "optB88-vdW": -2.17, "RPBE": -1.48}, {"member": "δ-Ni₂Si(100)", "rev-vdW-DF2": -2.7, "r²SCAN+rVV10": -3.21, "optB88-vdW": -2.56, "RPBE": -1.88}], "agreement": {"margin": 0.05, "all methods but RPBE": {"on_each_member's_sign": {"agree": 37, "disagree": 0}, "on_each_pair's_order": {"agree": 590, "disagree": 19, "too_close_to_tell": 57}}, "all methods": {"on_each_member's_sign": {"agree": 37, "disagree": 0}, "on_each_pair's_order": {"agree": 573, "disagree": 26, "too_close_to_tell": 67}}, "r²SCAN+rVV10 against rev-vdW-DF2": {"on_each_member's_sign": {"agree": 37, "disagree": 0}, "on_each_pair's_order": {"agree": 598, "disagree": 12, "too_close_to_tell": 56}, "mean_difference": -0.409, "mean_absolute_difference_as_percent_of_the_mean_size": 15.3, "mean_absolute_difference_in_changes_between_members_as_percent_of_their_mean_size": 21.7}, "optB88-vdW against rev-vdW-DF2": {"on_each_member's_sign": {"agree": 37, "disagree": 0}, "on_each_pair's_order": {"agree": 621, "disagree": 0, "too_close_to_tell": 45}, "mean_difference": 0.0541, "mean_absolute_difference_as_percent_of_the_mean_size": 2.2, "mean_absolute_difference_in_changes_between_members_as_percent_of_their_mean_size": 7.2}, "RPBE against rev-vdW-DF2": {"on_each_member's_sign": {"agree": 37, "disagree": 0}, "on_each_pair's_order": {"agree": 593, "disagree": 12, "too_close_to_tell": 61}, "mean_difference": 0.794, "mean_absolute_difference_as_percent_of_the_mean_size": 29.7, "mean_absolute_difference_in_changes_between_members_as_percent_of_their_mean_size": 22.6}}}]}